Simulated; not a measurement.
{"formula": "FeNiGa", "space_group": "P3m1", "property": "optical response and colour of a metal", "method": {"name": "r²SCAN", "program": "dft", "known_error": "In our tests on 21 metals, its reflectance near 633 nm missed the measured one by 4 percentage points in the median, but by 19 to 28 in copper, TiN and AuAl₂, and in an earlier test by 38 in VN."}, "notes": ["The spectrum is that of independent particles, without local fields or spin–orbit coupling. The free electrons' damping isn't calculated, but taken as 0.1 eV. The transitions between bands are smeared by 0.1 eV, and their lifetimes, which would smooth peaks and dips, are left out.", "A reflectance is a flat surface's at normal incidence, and the colour is that of its mirror reflection in daylight. They and ε are means over polarisations. The film is free-standing and has that mean ε, and the sunlight is AM1.5G. The sphere is far smaller than the wavelength, and a value for a range is a mean over photon energy.", "These are the figures of the magnetic order that is given, and can change much with that order. The plasma energy and colour can be far off if the moments are false.", "The lowest plasmon is taken as the first energy at which ε₁ rises through zero with an ε₂ under 2, or under 5 if that zero is sharp. The strongest peak of energy loss can lie far higher. Over 8 eV ε₁ often grazes zero, so the plasmon can be many eV wide, and another zero could have counted. Its energy hasn't been tested against measurement.", "The remaining notes are on the crystal's structure and ground state.", "r²SCAN puts the magnetic metals Cr, Fe and Co too low in energy beside many of their compounds, so one that has been made can seem unstable, most of all where that element is among its competing phases.", "r²SCAN can give a metal moments that are too large, or that the real one lacks, and can choose the wrong order."], "caution": "The crystal's structure or ground state is in some doubt; see the notes after the results.", "values": {"unscreened_plasma_energy_of_free_electrons_eV": 5.93, "least_unscreened_plasma_energy_over_polarisations_eV": 5.81, "polarisation_of_plasmon_and_onset": "none, as they are those of the mean ε", "lowest_plasmon_eV": 15.44, "interband_onset_eV": null, "reflectance_percent": {"450 nm": 44, "550 nm": 49, "633 nm": 53, "650 nm": 53}, "permittivity_at_633_nm": {"ε1": -2.0, "ε2": 17}, "interband_ε2": {"0.5 eV": 40, "0.75 eV": 27, "1 eV": 21, "1.25 eV": 15, "1.5 eV": 16, "2 eV": 16, "3 eV": 12, "5 eV": 7.9}, "plasmonic_quality_−ε1/ε2_at_633_nm": 0.12, "colour_CIELAB": {"L*": 76, "a*": 1, "b*": 6, "C*": 6}, "sunlight_absorbed_by_an_opaque_piece_percent": 41, "daylight_through_a_10_nm_film_percent": 31, "width_of_hyperbolic_range_eV": 0.0, "absorption_of_a_small_sphere_in_water_um2_per_um3": {"400 to 700 nm": 18, "700 to 1350 nm": 7.2}, "mean_interband_ε2_from_800_to_2500_nm": 22}, "structure": {"cell": {"a": 4.049, "c": 5.023}, "sites": [["Fe", "1a", 0, 0, 0], ["Fe", "1b", "1/3", "2/3", 0.1626], ["Ni", "1a", 0, 0, 0.4982], ["Ni", "1c", "2/3", "1/3", 0.8181], ["Ga", "1b", "1/3", "2/3", 0.6741], ["Ga", "1c", "2/3", "1/3", 0.3125]], "relaxed_in": "r²SCAN", "starting_structure": "a calculated one from the Alexandria database"}, "ground_state": {"method": "r²SCAN", "program": "dft", "energy_above_hull_meV_per_atom": 43, "magnetic_order": "ferromagnetic", "kind_of_order_is_decided_in_this_method": false}, "notes_on_the_results": {"notes": ["The free electrons' plasma energy is 5.93 eV (6.0 across c and 5.8 along c). The mean ε₁ first rises through zero at 2.43 eV, but with an ε₂ of 13 that is too damped to count as a plasmon. The lowest zero that is sharp, or has little loss, is the plasmon at 15.44 eV.", "The mean ε₂ of the transitions between bands is already over 1 at 0.3 eV, the lowest energy that is looked at, so no onset is given. A clear window, in which it stays under 1 just above the plasmon, is looked for only where the plasmon lies under 5 eV.", "At 633 nm, by axis, ε is −3.2 + 19i across c and 0.42 + 14i along c. Depending on the polarisation, it reflects 56% across c and 47% along c, a contrast of 9 points.", "The absorption of a small sphere of it in water has no strong, clear peak between 0.5 and 5 eV, but rises to 51 μm² per μm³ by 5 eV. The sphere's plasmon needs ε₁ near −3.5 and a small ε₂.", "From 1.76 eV to 2.72 eV, ε₁ is negative for one polarisation and positive for another, and that is the widest of several such stretches. But to count as hyperbolic it has to be larger in size than ε₂ in both, and no such range is 0.05 eV wide. Within that stretch it comes nearest at 2.26 eV, where ε is −3.4 + 14i across c and 2.9 + 12i along c.", "The remaining notes are on the crystal's structure and ground state.", "The magnetic order is undecided, since the lowest states are too close to rank with confidence."]}, "run_times": {"this_property": ["r²SCAN single point with independent-particle optics (6 atoms, 1,152 k-points, 96 bands, k·p interpolation between the k-points, spin-polarised): 4.0 min on 4 vCPUs (AMD EPYC)."]}}